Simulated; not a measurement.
{"formula": "C13H20O3", "space_group": "P-1", "property": "electric field gradients and quadrupole couplings", "method": {"name": "r²SCAN+rVV10", "program": "dft", "known_error": "In our tests on 74 crystals, 83 quadrupole couplings of various elements lay typically 10% from the measured ones, and within 25% four times in five, though small ones can be far off."}, "notes": ["The gradients are for atoms at rest. Vzz is the tensor's principal value of largest size. A coupling is the size of eQVzz/h, for the isotope's tabulated quadrupole moment Q (Stone, IAEA, INDC(NDS)-0833, 2021). A site's number counts its element's sites in the structure's order.", "Our tests had no ²H. Where water or a CH₃, NH₃ or NH₄ group turns, a measured coupling is an average, and can be far smaller.", "The remaining notes are on the crystal's structure and ground state.", "In a crystal of molecules, the gap in r²SCAN+rVV10 was typically 35 to 45% narrower than by G₀W₀ in our tests."], "caution": "Some of these results are doubtful; see the notes after them.", "structure": {"cell": {"a": 5.889, "b": 9.604, "c": 10.702, "alpha": 108.33, "beta": 103.81, "gamma": 91.85}, "sites": [["C", "2i", 0.0104, 0.0633, 0.3686], ["C", "2i", 0.0424, 0.6743, 0.1201], ["C", "2i", 0.0653, 0.0964, 0.7236], ["C", "2i", 0.1044, 0.1531, 0.294], ["C", "2i", 0.136, 0.8277, 0.2218], ["C", "2i", 0.1885, 0.3125, 0.3784], ["C", "2i", 0.2273, 0.925, 0.1519], ["C", "2i", 0.2747, 0.4029, 0.3037], ["C", "2i", 0.3119, 0.0848, 0.2379], ["C", "2i", 0.3316, 0.8136, 0.3396], ["C", "2i", 0.4011, 0.1725, 0.16], ["C", "2i", 0.4335, 0.5791, 0.8318], ["C", "2i", 0.4796, 0.3336, 0.2478], ["H", "2i", 0.0342, 0.846, 0.795], ["H", "2i", 0.0349, 0.3921, 0.8311], ["H", "2i", 0.0919, 0.3199, 0.9674], ["H", "2i", 0.1298, 0.1626, 0.6697], ["H", "2i", 0.1369, 0.886, 0.5969], ["H", "2i", 0.1462, 0.0692, 0.4603], ["H", "2i", 0.1297, 0.4028, 0.2177], ["H", "2i", 0.183, 0.6185, 0.082], ["H", "2i", 0.2113, 0.1004, 0.811], ["H", "2i", 0.2578, 0.7515, 0.3934], ["H", "2i", 0.2608, 0.1666, 0.07], ["H", "2i", 0.2733, 0.5627, 0.5863], ["H", "2i", 0.2923, 0.6322, 0.8716], ["H", "2i", 0.3334, 0.5164, 0.3714], ["H", "2i", 0.3667, 0.4662, 0.7651], ["H", "2i", 0.4137, 0.9202, 0.4138], ["H", "2i", 0.454, 0.0873, 0.3263], ["H", "2i", 0.4269, 0.425, 0.0819], ["H", "2i", 0.4696, 0.7545, 0.3015], ["H", "2i", 0.4523, 0.8758, 0.877], ["O", "2i", 0.1961, 0.362, 0.4996], ["O", "2i", 0.2201, 0.8794, 0.0311], ["O", "2i", 0.3316, 0.6661, 0.6399]], "relaxed_in": "r²SCAN+rVV10", "starting_structure": "a measured one from the Crystallography Open Database"}, "values": {"sites": {"C1": {"Vzz_1e21_V_per_m2": -0.64, "asymmetry": 0.88}, "C2": {"Vzz_1e21_V_per_m2": 0.54, "asymmetry": 0.04}, "C3": {"Vzz_1e21_V_per_m2": 0.72, "asymmetry": 0.82}, "C4": {"Vzz_1e21_V_per_m2": 0.93, "asymmetry": 0.82}, "C5": {"Vzz_1e21_V_per_m2": -0.4, "asymmetry": 0.55}, "C6": {"Vzz_1e21_V_per_m2": 5.66, "asymmetry": 0.21}, "C7": {"Vzz_1e21_V_per_m2": 5.46, "asymmetry": 0.17}, "C8": {"Vzz_1e21_V_per_m2": -0.57, "asymmetry": 0.23}, "C9": {"Vzz_1e21_V_per_m2": 0.87, "asymmetry": 0.79}, "C10": {"Vzz_1e21_V_per_m2": 0.83, "asymmetry": 0.17}, "C11": {"Vzz_1e21_V_per_m2": -0.73, "asymmetry": 0.86}, "C12": {"Vzz_1e21_V_per_m2": 0.52, "asymmetry": 0.55}, "C13": {"Vzz_1e21_V_per_m2": 3.0, "asymmetry": 0.4}, "H1": {"Vzz_1e21_V_per_m2": 2.56, "asymmetry": 0.03, "isotope": "2H", "quadrupole_coupling_size_MHz": 0.177, "highest_NQR_line_MHz": 0.134}, "H2": {"Vzz_1e21_V_per_m2": 2.81, "asymmetry": 0.02, "isotope": "2H", "quadrupole_coupling_size_MHz": 0.194, "highest_NQR_line_MHz": 0.147}, "H3": {"Vzz_1e21_V_per_m2": 2.86, "asymmetry": 0.04, "isotope": "2H", "quadrupole_coupling_size_MHz": 0.198, "highest_NQR_line_MHz": 0.15}, "H4": {"Vzz_1e21_V_per_m2": 2.69, "asymmetry": 0.03, "isotope": "2H", "quadrupole_coupling_size_MHz": 0.186, "highest_NQR_line_MHz": 0.141}, "H5": {"Vzz_1e21_V_per_m2": 2.75, "asymmetry": 0.01, "isotope": "2H", "quadrupole_coupling_size_MHz": 0.19, "highest_NQR_line_MHz": 0.143}, "H6": {"Vzz_1e21_V_per_m2": 2.77, "asymmetry": 0.02, "isotope": "2H", "quadrupole_coupling_size_MHz": 0.191, "highest_NQR_line_MHz": 0.144}, "H7": {"Vzz_1e21_V_per_m2": 2.73, "asymmetry": 0.01, "isotope": "2H", "quadrupole_coupling_size_MHz": 0.188, "highest_NQR_line_MHz": 0.142}, "H8": {"Vzz_1e21_V_per_m2": 2.82, "asymmetry": 0.03, "isotope": "2H", "quadrupole_coupling_size_MHz": 0.195, "highest_NQR_line_MHz": 0.148}, "H9": {"Vzz_1e21_V_per_m2": 2.66, "asymmetry": 0.03, "isotope": "2H", "quadrupole_coupling_size_MHz": 0.184, "highest_NQR_line_MHz": 0.139}, "H10": {"Vzz_1e21_V_per_m2": 2.74, "asymmetry": 0.02, "isotope": "2H", "quadrupole_coupling_size_MHz": 0.189, "highest_NQR_line_MHz": 0.143}, "H11": {"Vzz_1e21_V_per_m2": 2.74, "asymmetry": 0.03, "isotope": "2H", "quadrupole_coupling_size_MHz": 0.189, "highest_NQR_line_MHz": 0.143}, "H12": {"Vzz_1e21_V_per_m2": 3.45, "asymmetry": 0.15, "isotope": "2H", "quadrupole_coupling_size_MHz": 0.238, "highest_NQR_line_MHz": 0.188}, "H13": {"Vzz_1e21_V_per_m2": 2.76, "asymmetry": 0.03, "isotope": "2H", "quadrupole_coupling_size_MHz": 0.19, "highest_NQR_line_MHz": 0.144}, "H14": {"Vzz_1e21_V_per_m2": 2.72, "asymmetry": 0.02, "isotope": "2H", "quadrupole_coupling_size_MHz": 0.188, "highest_NQR_line_MHz": 0.142}, "H15": {"Vzz_1e21_V_per_m2": 2.78, "asymmetry": 0.03, "isotope": "2H", "quadrupole_coupling_size_MHz": 0.192, "highest_NQR_line_MHz": 0.145}, "H16": {"Vzz_1e21_V_per_m2": 2.88, "asymmetry": 0.03, "isotope": "2H", "quadrupole_coupling_size_MHz": 0.199, "highest_NQR_line_MHz": 0.151}, "H17": {"Vzz_1e21_V_per_m2": 2.67, "asymmetry": 0.01, "isotope": "2H", "quadrupole_coupling_size_MHz": 0.185, "highest_NQR_line_MHz": 0.139}, "H18": {"Vzz_1e21_V_per_m2": 2.82, "asymmetry": 0.03, "isotope": "2H", "quadrupole_coupling_size_MHz": 0.195, "highest_NQR_line_MHz": 0.148}, "H19": {"Vzz_1e21_V_per_m2": 2.81, "asymmetry": 0.02, "isotope": "2H", "quadrupole_coupling_size_MHz": 0.194, "highest_NQR_line_MHz": 0.147}, "H20": {"Vzz_1e21_V_per_m2": 2.7, "asymmetry": 0.03, "isotope": "2H", "quadrupole_coupling_size_MHz": 0.187, "highest_NQR_line_MHz": 0.142}, "O1": {"Vzz_1e21_V_per_m2": -17.0, "asymmetry": 0.24, "Vzz_axis": "at 88° to its shortest bond (to C)", "isotope": "17O", "quadrupole_coupling_size_MHz": 10.5, "highest_NQR_line_MHz": 3.12}, "O2": {"Vzz_1e21_V_per_m2": -18.4, "asymmetry": 0.36, "Vzz_axis": "at 90° to its shortest bond (to C)", "isotope": "17O", "quadrupole_coupling_size_MHz": 11.4, "highest_NQR_line_MHz": 3.33}, "O3": {"Vzz_1e21_V_per_m2": -16.2, "asymmetry": 0.95, "Vzz_axis": "at 90° to the line to its nearest atom, an H", "isotope": "17O", "quadrupole_coupling_size_MHz": 10.0, "highest_NQR_line_MHz": 2.67}}}, "ground_state": {"method": "r²SCAN+rVV10", "program": "dft", "energy_above_hull_meV_per_atom": 110, "magnetic_order": "none"}, "notes_on_the_results": {"notes": ["By Löwdin's projections, O1's p orbital along the axis of Vzz holds 1.84 electrons, and the two across it 1.45 each on average; O2's p orbital along the axis of Vzz holds 1.85 electrons, and the two across it 1.44 each on average; O3's p orbital along the axis of Vzz holds 1.92 electrons, and the two across it 1.50 each on average. These counts move charge from anions to cations, so they compare only between sites with like neighbours, and to about 0.03 electron. In our tests such counts followed large changes of a gradient, but not always those of about 10%.", "Where the asymmetry is near 1, Vzz's sign and axis say little.", "The remaining notes are on the crystal's structure and ground state.", "Its volume ends 8% smaller than in the measured structure from which it began. The calculation leaves out thermal and zero-point expansion."]}, "run_times": {"this_property": ["r²SCAN+rVV10 single point with electric field gradients (72 atoms, 84 k-points): 24 s on 16 vCPUs (AMD EPYC).", "r²SCAN+rVV10 single point (72 atoms, 84 k-points): 41 s on 16 vCPUs (AMD EPYC).", "Together these used 17 vCPU-minutes."]}}